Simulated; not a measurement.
{"formula": "Au2InGa", "space_group": "C2/m", "property": "Bader charges", "method": {"name": "r²SCAN, with Bader's analysis of the density", "program": "our DFT code", "known_error": "In our tests on over 100 crystals, our DFT code's and VASP's mean charges of an element differed by 0.01 e in the median, and by about 0.3 e at most, in perchlorates, where our DFT code's match a calculation with all the electrons."}, "notes": ["A Bader charge is not an oxidation state: in a salt it's usually smaller, and in an alloy it also counts how the atoms share the space.", "Our own script averages the atoms' charges, and gives any maximum of the density on a bond between two like atoms of a non-metal or metalloid to those atoms.", "Electrons between the atoms, as in an electride, count as an atom's unless the density has a maximum there.", "The values leave out spin–orbit coupling."], "structure": {"cell": {"a": 6.782, "b": 3.869, "c": 6.725, "beta": 108.99}, "sites": [["Au", "4i", 0.2411, 0, 0.7224], ["In", "2a", 0, 0, 0], ["Ga", "2d", 0, 0.5, 0.5]], "relaxed_in": "r²SCAN", "starting_structure": "a calculated one from the Alexandria database"}, "values": {"mean_charges_e": {"Au": -0.73, "In": 0.78, "Ga": 0.68}, "mean_basin_volumes_Å3": {"Au": 25.1, "In": 19.1, "Ga": 14.0}}, "ground_state": {"method": "r²SCAN", "program": "our DFT code", "energy_above_hull_meV_per_atom": 75, "magnetic_order": "none"}, "notes_on_the_results": {"notes": ["The remaining notes are on the crystal's structure and ground state.", "The crystal's structure is within 0.1 Å of space group R-3m.", "Another structure of this formula, one from Alexandria in space group P2_1/m, lies 58 meV per atom below the crystal."]}, "run_times": {"this_property": ["Our DFT code, r²SCAN single point with Bader charges (4 atoms, 2,601 k-points): 17 s on 16 vCPUs (Intel Xeon)."]}}